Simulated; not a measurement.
{"series": "A free film of tetragonal (P4₂/nmc) Hf0.5Zr0.5O2 with (001) faces, 4 layers of cations thick, bare", "what_changes": "the strain", "about": "These values are gathered from the members' own records, and the series may have further members that aren't given here. A pair of members is compared in the methods that have both. The methods disagree on it if two put it in opposite orders, each by more than any stated margin, and it's otherwise too close to tell if one is within that margin. Signs are counted likewise. A percentage is null where the mean size is within the margin. Agreement between methods doesn't show that they're right.", "quantities": [{"quantity": "the film's energy over the compound's usual crystal, in meV per cation", "methods_and_checks": ["Single points, in VASP unless another code is named, on r²SCAN+rVV10 structures that the learned potential PET-MAD searched, at 0 K with static nuclei. One-shot HSE06 is HSE06's energy and levels on r²SCAN+rVV10's orbitals, without self-consistency. r²SCAN+rVV10's bare surface energies, as means over Wulff shapes, against 17 measured on oxides, nearly all by calorimetry on powders: 28% off on average (our mark is 25%), and 7 are too large in size; the changes between them are 79% off (mark 50%), and 37 of 49 go the right way. This missed our marks. The measurements disagree too: monoclinic ZrO2 has 3.45 J/m² by its heat of solution (Radha et al., 2009), and 1.93 by that of adsorbing water (Drazin and Castro, 2015). r²SCAN+rVV10's shifts of the outer atoms, against 18 from diffraction on TiO2, Al2O3, MgO and ZnO: 64% off on average (our mark is 40%), and 12 are too large in size; 16 of 18 have the right sign. This missed our marks. A search with twice the effort, from another seed, found a lower form, by over 0.02 J/m², in 0 of 40 bare films that keep their phase. The largest gain was 0.00 J/m², or 0% of their mean surface energy. The records give the forms so found, but a film with no such start may have missed as much."], "members": [{"member": "at its crystal's own lattice", "note": "A film that we count as having left this phase is 0.06 J/m² lower in r²SCAN+rVV10.", "r²SCAN+rVV10": 767.4, "r²SCAN": 678.2, "PBEsol": 658.1, "LDA": 758.4, "one-shot HSE06": 638.0, "HSE06": 637.2}, {"member": "with its lattice free", "note": "It has left its phase, as it was cut.", "r²SCAN+rVV10": 543.0, "r²SCAN": 448.5, "PBEsol": 420.8, "LDA": 519.1, "one-shot HSE06": 389.5, "HSE06": 389.3}], "agreement": {"margin": 4.0, "all methods": {"on_each_member's_sign": {"agree": 2, "disagree": 0}, "on_each_pair's_order": {"agree": 1, "disagree": 0}}, "r²SCAN against r²SCAN+rVV10": {"on_each_member's_sign": {"agree": 2, "disagree": 0}, "on_each_pair's_order": {"agree": 1, "disagree": 0}, "mean_difference": -91.8, "mean_absolute_difference_as_percent_of_the_mean_size": 14.0, "mean_absolute_difference_in_changes_between_members_as_percent_of_their_mean_size": 2.4}, "PBEsol against r²SCAN+rVV10": {"on_each_member's_sign": {"agree": 2, "disagree": 0}, "on_each_pair's_order": {"agree": 1, "disagree": 0}, "mean_difference": -116.0, "mean_absolute_difference_as_percent_of_the_mean_size": 17.7, "mean_absolute_difference_in_changes_between_members_as_percent_of_their_mean_size": 5.7}, "LDA against r²SCAN+rVV10": {"on_each_member's_sign": {"agree": 2, "disagree": 0}, "on_each_pair's_order": {"agree": 1, "disagree": 0}, "mean_difference": -16.4, "mean_absolute_difference_as_percent_of_the_mean_size": 2.5, "mean_absolute_difference_in_changes_between_members_as_percent_of_their_mean_size": 6.6}, "one-shot HSE06 against r²SCAN+rVV10": {"on_each_member's_sign": {"agree": 2, "disagree": 0}, "on_each_pair's_order": {"agree": 1, "disagree": 0}, "mean_difference": -141.0, "mean_absolute_difference_as_percent_of_the_mean_size": 21.6, "mean_absolute_difference_in_changes_between_members_as_percent_of_their_mean_size": 10.7}, "HSE06 against r²SCAN+rVV10": {"on_each_member's_sign": {"agree": 2, "disagree": 0}, "on_each_pair's_order": {"agree": 1, "disagree": 0}, "mean_difference": -142.0, "mean_absolute_difference_as_percent_of_the_mean_size": 21.7, "mean_absolute_difference_in_changes_between_members_as_percent_of_their_mean_size": 10.5}}}, {"quantity": "the film's gap, in eV", "methods_and_checks": ["Single points, in VASP unless another code is named, on r²SCAN+rVV10 structures that the learned potential PET-MAD searched, at 0 K with static nuclei. One-shot HSE06 is HSE06's energy and levels on r²SCAN+rVV10's orbitals, without self-consistency. The crystals' ionisation energies in HSE06, one-shot or self-consistent, against 9 from photoemission on oxides and GaN: 7% off on average (our mark is 10%), and 3 are too large in size; the changes between them are 71% off (mark 50%), and 24 of 27 go the right way. This missed our marks. A search with twice the effort, from another seed, found a lower form, by over 0.02 J/m², in 0 of 40 bare films that keep their phase. The largest gain was 0.00 J/m², or 0% of their mean surface energy. The records give the forms so found, but a film with no such start may have missed as much. One-shot gaps are wider than self-consistent ones by 10% in TiO2, 32% in CeO2, and within 5% of them in our other compounds that had both."], "members": [{"member": "at its crystal's own lattice", "note": "A film that we count as having left this phase is 0.06 J/m² lower in r²SCAN+rVV10.", "r²SCAN+rVV10": 4.11, "one-shot HSE06": 5.34, "HSE06": 5.23}, {"member": "with its lattice free", "note": "It has left its phase, as it was cut.", "r²SCAN+rVV10": 4.92, "one-shot HSE06": 6.19, "HSE06": 6.08}], "agreement": {"margin": 0.05, "all methods": {"on_each_member's_sign": {"agree": 2, "disagree": 0}, "on_each_pair's_order": {"agree": 1, "disagree": 0}}, "one-shot HSE06 against r²SCAN+rVV10": {"on_each_member's_sign": {"agree": 2, "disagree": 0}, "on_each_pair's_order": {"agree": 1, "disagree": 0}, "mean_difference": 1.25, "mean_absolute_difference_as_percent_of_the_mean_size": 27.7, "mean_absolute_difference_in_changes_between_members_as_percent_of_their_mean_size": 4.9}, "HSE06 against r²SCAN+rVV10": {"on_each_member's_sign": {"agree": 2, "disagree": 0}, "on_each_pair's_order": {"agree": 1, "disagree": 0}, "mean_difference": 1.14, "mean_absolute_difference_as_percent_of_the_mean_size": 25.2, "mean_absolute_difference_in_changes_between_members_as_percent_of_their_mean_size": 4.9}}}]}